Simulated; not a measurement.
{"formula": "C14H30CoN2O16", "space_group": "P-1", "property": "surface energy and band edges", "of": {"face": "(1 0 0)", "termination": "O, with O at 0.38 Å and CH4O at 0.68 Å beneath it as cut"}, "method": {"name": "r²SCAN+U+rVV10 (U = 2.3 eV on Co) on a slab, with HSE06 for the band edges that are marked so", "program": "dft", "known_error": "Magnets with a gap are untested, and on ten faces of other crystals ionisation energies were on average 0.8 eV too low in r²SCAN and 0.4 eV off in HSE06, and up to 1.7 and 1.1 too low. No slab in those tests had a U."}, "notes": ["The slab was started in the crystal's magnetic order, and no other was tried at the face.", "Layers, chains or molecules can stay where the learned potential left them, with forces under the limit, so the outer atoms' moves are unsure.", "The moments are sizes, for each element's outermost atoms, however deep those lie. Each is within a sphere whose radius is about 0.4 of its atom's shortest bond, so a change in that bond at the face changes the value by that alone.", "The cut breaks only hydrogen bonds, 7.3 H···O (1.57 to 1.77 Å) per nm², for the two new faces together.", "The slab is bare and stoichiometric. A learned potential (PET-OMat) chose its cut and starting positions, from which r²SCAN+U+rVV10 relaxed it, with its middle held. A reconstruction may have been missed.", "The remaining notes are on the crystal's structure and ground state.", "In our tests on oxides, the gap in r²SCAN with a U missed measured ones by 0.5 eV on average, and was about as often too wide as too narrow.", "r²SCAN+U+rVV10 can choose the wrong magnetic order, or give one to a crystal that really has none."], "caution": "Some of these results are doubtful; see the notes after them.", "values": {"surface_energy_J_per_m2": 0.25, "ionisation_energy_eV": 6.32, "electron_affinity_eV": 3.17, "ionisation_energy_hse06_eV": 6.81, "electron_affinity_hse06_eV": 2.83, "gap_at_face_eV": 3.15, "tensile_surface_stress_averaged_over_directions_N_per_m": 0.2, "outer_atoms_move_out_from_slab_middle_A": {"O": -0.19}, "moment_within_spheres_of_topmost_atoms_μB": {"Co": 2.64}, "their_moment_within_spheres_in_the_crystal_μB": {"Co": 2.65}}, "structure": {"cell": {"a": 6.631, "b": 8.567, "c": 9.851, "alpha": 103.53, "beta": 100.2, "gamma": 105.62}, "sites": [["N", "2i", 0.1739, 0.0521, 0.6289], ["H", "2i", -0.0082, 0.1915, 0.7241], ["H", "2i", -0.0126, 0.4636, 0.8991], ["H", "2i", 0.0806, 0.251, 0.5796], ["H", "2i", 0.1266, 0.9638, 0.6829], ["H", "2i", 0.2054, 0.2801, 0.9508], ["H", "2i", 0.2899, 0.8525, 0.0027], ["H", "2i", 0.219, 0.5483, 0.8875], ["H", "2i", 0.2714, 0.0786, 0.4425], ["H", "2i", 0.3148, 0.9056, 0.4978], ["H", "2i", 0.3524, 0.9946, 0.1574], ["H", "2i", 0.3299, 0.7651, 0.1964], ["H", "2i", 0.3264, 0.1384, 0.6897], ["H", "2i", 0.382, 0.5701, 0.4906], ["H", "2i", 0.3661, 0.6122, 0.2497], ["H", "2i", 0.3779, 0.2117, 0.0218], ["Co", "1a", 0, 0, 0], ["C", "2i", 0.0125, 0.1429, 0.6172], ["C", "2i", 0.055, 0.4152, 0.3795], ["C", "2i", 0.1249, 0.3201, 0.2576], ["C", "2i", 0.1627, 0.6235, 0.6162], ["C", "2i", 0.2008, 0.9745, 0.4839], ["C", "2i", 0.2141, 0.5396, 0.4949], ["C", "2i", 0.3452, 0.7503, 0.7392], ["O", "2i", 0.0228, 0.161, 0.2067], ["O", "2i", 0.1293, 0.451, 0.9108], ["O", "2i", 0.2318, 0.8976, 0.0828], ["O", "2i", 0.2408, 0.1752, 0.9472], ["O", "2i", 0.2772, 0.4002, 0.2171], ["O", "2i", 0.3599, 0.7311, 0.864], ["O", "2i", 0.4127, 0.7373, 0.2735], ["O", "2i", 0.4742, 0.8654, 0.7093]], "relaxed_in": "r²SCAN+U+rVV10 (U = 2.3 eV on Co)", "starting_structure": "a measured one from the Crystallography Open Database", "slab": {"atoms": 189, "thickness_A": 18.5, "surface_cell": {"a": 8.57, "b": 9.85, "gamma": 103.5}}}, "ground_state": {"method": "r²SCAN+U+rVV10", "program": "dft", "energy_above_hull_meV_per_atom": 98, "magnetic_order": "ferromagnetic", "kind_of_order_is_decided_in_this_method": false}, "notes_on_the_results": {"notes": ["Those differ slightly, which adds to the error of any difference between the runs, and can by itself fail a check.", "In HSE06 the crystal and the slab may have their open shells in different states, so its band edges are less sure.", "In the slab's middle, the orbitals that have a U started from the crystal's own filling. Near its faces they went on from a thinner slab's, which had started from that too. The free atoms were slightly shaken. Some or all of the outer Co ions ended in another filling than the crystal's. The outer ions' other fillings weren't searched, and one may lie lower.", "The remaining notes are on the crystal's structure and ground state.", "Its volume ends 5% smaller and its cell's b ends 6% shorter than in the measured structure from which it began. The calculation leaves out thermal and zero-point expansion.", "The lowest calculated mixture of competing phases rests on the fitted energy of Co, with which that metal's compounds are usually off by 0.1 eV for each of its atoms, and seldom by over 0.3. Alloys and other metal-rich compounds of Co are left out in r²SCAN+U+rVV10, and one of them might lower the mixture.", "The magnetic order is undecided, since the lowest states are too close to rank with confidence."]}, "run_times": {"this_property": ["The learned potential PET-OMat, first guess at the structure, which DFT may not use (63 atoms): 27 s on 4 vCPUs (AMD EPYC).", "The learned potential PET-OMat, screening and relaxations of candidate slabs, 8 runs: from 10 s (at most 96 atoms) to 43 min (at most 200 atoms, 12 faces) on 16 vCPUs (AMD EPYC), summing to 84 min.", "r²SCAN+U+rVV10 relaxation in a fixed cell, 3 runs (spin-polarised): from 2.0 min (126 atoms, 4 k-points, cell with vacuum, 8 steps) to 3.5 min (63 atoms, 36 k-points, 11 steps) on 16 vCPUs, summing to 8.2 min.", "r²SCAN+U+rVV10 single point, 17 runs (spin-polarised): from 20 s (63 atoms, 24 k-points) to 33 min (189 atoms, 35 k-points, cell with vacuum) on 16 vCPUs, summing to 2.0 h.", "r²SCAN+U+rVV10 single point, 3 runs (spin-polarised, cell with vacuum): from 20 min (189 atoms, 45 k-points) to 51 min (315 atoms, 25 k-points) on 32 vCPUs, summing to 1.9 h.", "r²SCAN+U+rVV10 single point with band energies, 3 runs (spin-polarised): from 15 s (63 atoms, 12 k-points, bands at 1 k-point) to 5.2 min (189 atoms, 9 k-points, bands at 17 k-points, cell with vacuum) on 16 vCPUs, summing to 5.7 min.", "HSE06 single point with band energies (63 atoms, 12 k-points, bands at 4 k-points, spin-polarised): 80 s on 16 vCPUs (AMD EPYC).", "HSE06 single point (126 atoms, 4 k-points, spin-polarised, cell with vacuum): 5.1 min on 16 vCPUs (AMD EPYC).", "r²SCAN+U+rVV10 single point, with its SCF unconverged (189 atoms, 6 k-points, spin-polarised, cell with vacuum): 42 min on 16 vCPUs (AMD EPYC).", "r²SCAN+U+rVV10 single point, with its SCF unconverged, 2 runs (189 atoms, 35 k-points, spin-polarised, cell with vacuum): 1.9 to 2.5 h each on 32 vCPUs (Intel Xeon).", "r²SCAN+U+rVV10 single point (189 atoms, 6 k-points, spin-polarised, cell with vacuum): 37 min on 32 vCPUs (AMD EPYC).", "r²SCAN+U+rVV10 single point, out of memory (189 atoms, 35 k-points, spin-polarised, cell with vacuum): 25 s on 32 vCPUs (AMD EPYC).", "Together these used 294 vCPU-hours.", "These runs were for 7 cuts of its faces together."]}}